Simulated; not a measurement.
{"formula": "La4Au3Sb8", "space_group": "P-4m2", "property": "plasma frequency and Fermi velocity", "method": {"name": "r²SCAN+rVV10", "program": "The DFT code and BoltzTraP2 26.3.1", "known_error": "In our tests on 28 metals, its plasma frequencies missed the measured ones by 13% in the median and were mostly too high, most of all in the magnets Fe and FeSn, at 1.7 and 2.6 times the measured."}, "notes": ["BoltzTraP2 interpolated the bands from 6446 irreducible k-points. The sums over the Fermi surface are at 300 K, without spin–orbit coupling. The plasma frequency is Drude's, unscreened. All electrons are taken to have one mean free path λ, which isn't calculated. Correlations that make electrons heavier are left out."], "values": {"plasma_frequency_eV": 4.27, "rms_fermi_velocity_1e5_m_per_s": 7.73, "resistivity_times_mean_free_path_1e-16_ohm_m2": 23.9, "lowest_plasma_frequency_eV": 1.12, "highest_plasma_frequency_eV": 5.16, "resistivity_times_mean_free_path_along_best_axis_1e-16_ohm_m2": 16.6, "resistivity_times_mean_free_path_along_worst_axis_1e-16_ohm_m2": 200}, "structure": {"cell": {"a": 4.458, "c": 20.639}, "sites": [["La", "2g", 0, 0.5, 0.1293], ["La", "2g", 0, 0.5, 0.6179], ["Au", "1a", 0, 0, 0], ["Au", "1b", 0.5, 0.5, 0], ["Au", "1c", 0.5, 0.5, 0.5], ["Sb", "2e", 0, 0, 0.2548], ["Sb", "2f", 0.5, 0.5, 0.2559], ["Sb", "2g", 0, 0.5, 0.4266], ["Sb", "2g", 0, 0.5, 0.914]], "relaxed_in": "r²SCAN+rVV10", "starting_structure": "a calculated one from the Alexandria database"}, "ground_state": {"method": "r²SCAN+rVV10", "program": "dft", "energy_above_hull_meV_per_atom": 26, "magnetic_order": "none"}, "notes_on_the_results": {"notes": ["The plasma frequency is 5.16 eV in the ab plane and 1.12 along c, with a root mean square of 4.27. On their own k-mesh, these sums have 0.32 states per eV and atom at the Fermi level.", "The resistivity times λ is 16.6 × 10⁻¹⁶ Ω m² in the ab plane and 200 along c, with a harmonic mean of 23.9."]}, "run_times": {"this_property": ["r²SCAN+rVV10 single point with band energies, 20 runs (15 atoms, 128 k-points): from 18 s (bands at 40 k-points) to 6.0 min (bands at 1,075 k-points) on 16 vCPUs, summing to 53 min.", "BoltzTraP2, band interpolation and Boltzmann transport, 6 runs (15 atoms, 9 bands): from 5 s (63 irreducible k-points) to 38 s (2,310 irreducible k-points) on 4 vCPUs (Intel Xeon), summing to 71 s.", "BoltzTraP2, band interpolation and Boltzmann transport (15 atoms, 9 bands, 6,446 irreducible k-points): 3.8 min on 32 vCPUs (AMD EPYC).", "Together these used 16 vCPU-hours."]}}